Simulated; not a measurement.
{"material": "amorphous Hf₀.₉Si₀.₁O₂ on monolayer WSe₂", "family": "amorphous insulators on monolayer channels", "design": {"channel": "WSe2", "host": "Hf", "guest": "Si", "share": 0.1, "nitrogen": 0}, "what": "one periodic stack of amorphous Hf₀.₉Si₀.₁O₂ and monolayer WSe₂, with two interfaces", "formula": "Hf36W12H8O84Se24Si4", "method": "A stack is periodic, with one perfect trigonal prismatic sheet of 12 formula units between the two faces of a film of the insulator. The film was melted and quenched alone by the learned potential PET-MAD, with every mass set to 25 u, and four hydrogens on each face, which extra anions balance (two H₂O in an oxide). Restraints kept it within 21 Å, the anions apart, and each hydrogen on an anion near its face. That potential, with D3's dispersion, laid the sheet on the film and set the stack's height. Then r²SCAN+rVV10 relaxed its atoms for up to about eight steps at Γ, and r²SCAN at one other k-point lined up the sheet and the film's middle by the potentials at their atoms. The insulator's edges are medians over 6 cells of the glass alone, which PET-MAD quenched and r²SCAN relaxed. They are from PBE0 with 1/ε∞ of exact exchange, in one snapshot of PET-MAD's zero-point and 300 K vibrations. The sheet is cut from the 2H crystal, as r²SCAN+rVV10 relaxes that. Its edges are the free sheet's in HSE06, each moved as spin–orbit coupling moves r²SCAN's. The code is our DFT code, but for the crystal, the spin–orbit shifts and the glass's ε∞, which are VASP's.", "check_against_measurements": {"summary": "This method failed its check, against 20 barriers for holes by photoemission on MoS₂ and WS₂ of one or more layers. A change of insulator was 1.31 eV off (root mean square), where 0.5 was allowed and predicting no change gives 1.28. The values were 1.0 eV off, and the worst, one each of TiO₂ and ZnO, 2.5 eV. Three changes of channel on silica were 0.95 eV off, against 0.57. Six conduction edges by internal photoemission were from 0.4 eV too low to 1.4 eV too high. These figures are from before hydrogen was tethered to the anions in the melt. The channel's gap, which the barrier for electrons subtracts, is unchecked, as are the density, the permittivity and the bonds.", "properties": {}}, "caveats": ["The barriers rest on the dipoles of the film's faces, which the potential and the assumed amount of hydrogen set, and the standard errors leave that out. The potential feels no long-range field, and nothing keeps a film unpolarised. So a stack's barriers are for the film's middle, between faces whose own can differ by 2 eV. An insulator that is grown on a sheet may meet it quite differently, and its screening of the sheet's gap isn't included.", "A stack has a gap if r²SCAN gives it over 0.3 eV at its one k-point. The others are averaged in, and the mean is unsound if they are the majority.", "By our own rule, a cell is partly crystallised if its cations' strongest Bragg peak is over half a perfect crystal's. Glassy ones have 0.15 to 0.4 of it, and some lie between.", "The hybrid's gaps of these glasses can miss those of real films by about 2 eV either way. Silica's is 9.9 eV against a measured 8.9 (Afanas'ev and Stesmans, 2000).", "The quick quench leaves defects in some films, such as molecules of water, or silicon with under four anions."], "this_stack": {"electron_barrier_ev": 2.234, "hole_barrier_ev": 2.485, "r2scan_gap_at_one_k_point_ev": 2.252}, "mean_of_all_stacks": {"electron_barrier_ev": 1.733, "hole_barrier_ev": 2.984, "percent_with_a_gap": 100.0}, "partly_crystallised": false, "strongest_bragg_peak_of_the_cations": 0.378, "closest_pair_across_without_hydrogen": {"atoms": "Se–O", "angstrom": 2.94}, "hydrogens_on_no_anion": 0, "quench_ps": 13.8, "structure_from_learned_potential": {"lattice_angstrom": [[11.424, 0.0, 0.0], [-5.712, 9.894, 0.0], [0.0, 0.0, 22.893]], "sites_fractional": [["W", 0.1792, 0.6926, 0.0703], ["Se", 0.8453, 0.3591, 0.9962], ["Se", 0.845, 0.3578, 0.1403], ["W", 0.3449, 0.0248, 0.0696], ["Se", 0.0122, 0.6923, 0.9976], ["Se", 0.0113, 0.691, 0.1427], ["W", 0.1765, 0.1902, 0.07], ["Se", 0.8437, 0.8568, 0.998], ["Se", 0.8456, 0.8601, 0.1436], ["W", 0.345, 0.5274, 0.0714], ["Se", 0.011, 0.1906, 0.9968], ["Se", 0.0109, 0.1916, 0.1418], ["W", 0.5113, 0.8584, 0.0711], ["Se", 0.1799, 0.5267, 0.9973], ["Se", 0.1766, 0.5248, 0.1426], ["W", 0.512, 0.359, 0.0704], ["Se", 0.1774, 0.0242, 0.9972], ["Se", 0.1792, 0.0255, 0.1423], ["W", 0.678, 0.6921, 0.0718], ["Se", 0.3442, 0.3605, 0.0002], ["Se", 0.3434, 0.3572, 0.1428], ["W", 0.8444, 0.0246, 0.0699], ["Se", 0.5123, 0.6921, 0.9986], ["Se", 0.5117, 0.6921, 0.1448], ["W", 0.6778, 0.1916, 0.0688], ["Se", 0.3457, 0.8581, 0.9975], ["Se", 0.3449, 0.8596, 0.1434], ["W", 0.8448, 0.5254, 0.0695], ["Se", 0.511, 0.1923, 0.9969], ["Se", 0.512, 0.1924, 0.1412], ["W", 0.0114, 0.8584, 0.0704], ["Se", 0.6776, 0.5267, 0.9982], ["Se", 0.6786, 0.5238, 0.1433], ["W", 0.0123, 0.3586, 0.069], ["Se", 0.6773, 0.0233, 0.9973], ["Se", 0.6789, 0.0274, 0.1426], ["Si", 0.1823, 0.8961, 0.7732], ["Hf", 0.277, 0.0671, 0.6104], ["O", 0.4768, 0.0785, 0.5833], ["Hf", 0.7908, 0.2782, 0.4498], ["O", 0.1311, 0.9475, 0.8291], ["O", 0.664, 0.1616, 0.3806], ["O", 0.3952, 0.236, 0.5475], ["Si", 0.0078, 0.2062, 0.7646], ["O", 0.8402, 0.9577, 0.6245], ["Hf", 0.2375, 0.3643, 0.5519], ["O", 0.6154, 0.4496, 0.6269], ["Hf", 0.135, 0.4686, 0.4131], ["O", 0.2297, 0.2446, 0.6318], ["Hf", 0.6765, 0.9896, 0.3807], ["O", 0.5828, 0.473, 0.7345], ["Hf", 0.0173, 0.4563, 0.552], ["O", 0.589, 0.2445, 0.4754], ["O", 0.7097, 0.5908, 0.3847], ["O", 0.585, 0.0438, 0.7163], ["O", 0.7284, 0.8847, 0.7282], ["O", 0.7852, 0.0852, 0.4581], ["O", 0.7197, 0.6893, 0.2749], ["O", 0.9282, 0.9915, 0.5029], ["Hf", 0.9711, 0.8634, 0.5507], ["Hf", 0.4725, 0.108, 0.3459], ["O", 0.7093, 0.3275, 0.7041], ["O", 0.2711, 0.4773, 0.4762], ["O", 0.2226, 0.5615, 0.7956], ["O", 0.5389, 0.5503, 0.4799], ["O", 0.0009, 0.3173, 0.4721], ["O", 0.8967, 0.5856, 0.3187], ["Hf", 0.0118, 0.1561, 0.6411], ["O", 0.5969, 0.6989, 0.6465], ["O", 0.6999, 0.4824, 0.8585], ["O", 0.3057, 0.1579, 0.3218], ["Si", 0.4774, 0.9391, 0.5719], ["O", 0.9279, 0.3415, 0.3762], ["O", 0.5518, 0.122, 0.266], ["Hf", 0.3475, 0.3377, 0.3498], ["Hf", 0.182, 0.7669, 0.4874], ["O", 0.7802, 0.6989, 0.7375], ["O", 0.8036, 0.324, 0.5398], ["O", 0.3305, 0.0297, 0.4135], ["O", 0.9374, 0.554, 0.7237], ["Hf", 0.2304, 0.1494, 0.8138], ["Hf", 0.6104, 0.5933, 0.5655], ["O", 0.1619, 0.2044, 0.4995], ["Hf", 0.5172, 0.6617, 0.2981], ["O", 0.2858, 0.9221, 0.3043], ["Hf", 0.9408, 0.4338, 0.3039], ["O", 0.0715, 0.309, 0.7073], ["O", 0.4642, 0.8517, 0.6309], ["O", 0.3961, 0.316, 0.4301], ["O", 0.939, 0.8285, 0.3669], ["O", 0.5287, 0.5956, 0.821], ["O", 0.8989, 0.7161, 0.6337], ["Hf", 0.444, 0.6539, 0.4595], ["O", 0.9926, 0.3409, 0.2458], ["O", 0.2339, 0.8897, 0.6395], ["O", 0.6435, 0.9978, 0.5655], ["O", 0.8028, 0.4562, 0.4291], ["O", 0.0577, 0.5619, 0.4698], ["O", 0.9662, 0.4712, 0.6325], ["O", 0.1305, 0.5618, 0.3344], ["O", 0.6212, 0.8361, 0.4395], ["O", 0.8318, 0.1673, 0.6605], ["Hf", 0.2943, 0.7651, 0.3393], ["Hf", 0.6742, 0.9703, 0.6655], ["O", 0.3534, 0.2954, 0.7602], ["O", 0.0439, 0.9694, 0.2755], ["O", 0.6804, 0.4767, 0.5256], ["Hf", 0.5784, 0.6812, 0.7412], ["O", 0.0674, 0.9955, 0.622], ["Si", 0.2922, 0.6956, 0.7545], ["Hf", 0.5208, 0.1633, 0.7314], ["Hf", 0.5245, 0.4253, 0.82], ["O", 0.8888, 0.2376, 0.7798], ["Hf", 0.917, 0.654, 0.4057], ["Hf", 0.8501, 0.8785, 0.3088], ["O", 0.0996, 0.2126, 0.8194], ["O", 0.5209, 0.723, 0.5426], ["O", 0.7466, 0.3726, 0.2653], ["O", 0.1245, 0.0662, 0.4138], ["Hf", 0.685, 0.5006, 0.3047], ["Hf", 0.7662, 0.5386, 0.6928], ["O", 0.1902, 0.9636, 0.5277], ["O", 0.3127, 0.0469, 0.7579], ["O", 0.4368, 0.58, 0.3739], ["O", 0.433, 0.2034, 0.6642], ["Hf", 0.1564, 0.9593, 0.3527], ["O", 0.4132, 0.4793, 0.5955], ["Hf", 0.606, 0.43, 0.4421], ["O", 0.3787, 0.7054, 0.2777], ["O", 0.0426, 0.2904, 0.5798], ["O", 0.7696, 0.7641, 0.5383], ["Hf", 0.4157, 0.3766, 0.6738], ["O", 0.1303, 0.779, 0.3936], ["O", 0.0626, 0.839, 0.7241], ["Hf", 0.0024, 0.1432, 0.4384], ["O", 0.5597, 0.2454, 0.8129], ["Hf", 0.289, 0.1357, 0.473], ["O", 0.2318, 0.6574, 0.6866], ["O", 0.4816, 0.4662, 0.2847], ["O", 0.2244, 0.5342, 0.5797], ["O", 0.8801, 0.0378, 0.3626], ["O", 0.3642, 0.2744, 0.8748], ["O", 0.3865, 0.5296, 0.7026], ["O", 0.2385, 0.7926, 0.7815], ["O", 0.5609, 0.3308, 0.3536], ["Hf", 0.6075, 0.29, 0.5615], ["Hf", 0.0837, 0.698, 0.6554], ["Hf", 0.8985, 0.3505, 0.7065], ["O", 0.9822, 0.7521, 0.4846], ["O", 0.4542, 0.7628, 0.7471], ["O", 0.994, 0.0686, 0.7291], ["Hf", 0.3868, 0.6442, 0.6321], ["O", 0.6613, 0.861, 0.3134], ["Hf", 0.7215, 0.9095, 0.5158], ["O", 0.0967, 0.6774, 0.567], ["O", 0.1655, 0.317, 0.3756], ["O", 0.3742, 0.8528, 0.5205], ["O", 0.4784, 0.9225, 0.3632], ["Hf", 0.9003, 0.8698, 0.6944], ["O", 0.293, 0.691, 0.4247], ["H", 0.5006, 0.055, 0.2369], ["H", 0.6777, 0.2762, 0.258], ["H", 0.095, 0.0164, 0.2412], ["H", 0.0678, 0.3277, 0.2533], ["H", 0.7642, 0.5753, 0.8666], ["H", 0.2536, 0.4997, 0.7854], ["H", 0.6473, 0.2803, 0.8311], ["H", 0.3427, 0.2946, 0.9134]]}, "structure_after_r2scan": {"lattice_angstrom": [[11.424, 0.0, 0.0], [-5.712, 9.894, 0.0], [0.0, 0.0, 22.893]], "sites_fractional": [["W", 0.2208, 0.7343, 0.072], ["Se", 0.8888, 0.4018, 0.9981], ["Se", 0.8908, 0.4029, 0.1435], ["W", 0.3883, 0.0683, 0.0713], ["Se", 0.0553, 0.7357, 0.9987], ["Se", 0.0542, 0.7342, 0.1453], ["W", 0.2207, 0.2334, 0.0705], ["Se", 0.8871, 0.9005, 0.9995], ["Se", 0.8863, 0.9013, 0.1451], ["W", 0.3872, 0.5699, 0.072], ["Se", 0.054, 0.2338, 0.9977], ["Se", 0.0573, 0.2351, 0.1438], ["W", 0.5557, 0.902, 0.0725], ["Se", 0.2217, 0.5694, 0.9983], ["Se", 0.2199, 0.5671, 0.1453], ["W", 0.5558, 0.4019, 0.0707], ["Se", 0.22, 0.0653, 0.9984], ["Se", 0.2221, 0.069, 0.1444], ["W", 0.7202, 0.7336, 0.0725], ["Se", 0.3887, 0.4046, 0.9995], ["Se", 0.3874, 0.4006, 0.1435], ["W", 0.8881, 0.0687, 0.0718], ["Se", 0.5552, 0.7358, 0.9994], ["Se", 0.554, 0.734, 0.1458], ["W", 0.7218, 0.2354, 0.0714], ["Se", 0.3888, 0.9008, 0.9991], ["Se", 0.3878, 0.9015, 0.1447], ["W", 0.8887, 0.5687, 0.0713], ["Se", 0.5552, 0.2346, 0.9978], ["Se", 0.5546, 0.2363, 0.1433], ["W", 0.0542, 0.9008, 0.0723], ["Se", 0.7226, 0.57, 0.9985], ["Se", 0.7212, 0.5658, 0.1446], ["W", 0.0562, 0.4015, 0.071], ["Se", 0.7212, 0.068, 0.9989], ["Se", 0.7226, 0.07, 0.1453], ["Si", 0.1688, 0.8856, 0.7721], ["Hf", 0.2635, 0.0561, 0.6096], ["O", 0.4599, 0.0648, 0.5812], ["Hf", 0.78, 0.2685, 0.4489], ["O", 0.1212, 0.9371, 0.8291], ["O", 0.6552, 0.1503, 0.381], ["O", 0.3816, 0.2269, 0.5469], ["Si", 0.9965, 0.1952, 0.7627], ["O", 0.8244, 0.9466, 0.6224], ["Hf", 0.2289, 0.353, 0.5509], ["O", 0.6035, 0.4395, 0.6273], ["Hf", 0.1248, 0.4592, 0.4113], ["O", 0.217, 0.2319, 0.6319], ["Hf", 0.6657, 0.9765, 0.382], ["O", 0.5705, 0.4631, 0.7348], ["Hf", 0.0062, 0.4447, 0.551], ["O", 0.5763, 0.233, 0.4751], ["O", 0.6997, 0.5802, 0.3846], ["O", 0.5701, 0.033, 0.7147], ["O", 0.717, 0.875, 0.7274], ["O", 0.7756, 0.0745, 0.4591], ["O", 0.7131, 0.68, 0.2753], ["O", 0.919, 0.9799, 0.5029], ["Hf", 0.9595, 0.8494, 0.5493], ["Hf", 0.4658, 0.0998, 0.3463], ["O", 0.6957, 0.3157, 0.7033], ["O", 0.2583, 0.4658, 0.4759], ["O", 0.2132, 0.5546, 0.7955], ["O", 0.5257, 0.5386, 0.4801], ["O", 0.9884, 0.3069, 0.4697], ["O", 0.886, 0.5689, 0.3194], ["Hf", 0.9986, 0.1444, 0.6389], ["O", 0.5867, 0.6889, 0.6466], ["O", 0.6866, 0.4706, 0.8595], ["O", 0.2963, 0.1485, 0.3214], ["Si", 0.4637, 0.9269, 0.5707], ["O", 0.9166, 0.3408, 0.3751], ["O", 0.5381, 0.1107, 0.2656], ["Hf", 0.3355, 0.3274, 0.3487], ["Hf", 0.1709, 0.756, 0.4856], ["O", 0.7682, 0.6883, 0.7367], ["O", 0.7916, 0.313, 0.5396], ["O", 0.3201, 0.0189, 0.4122], ["O", 0.9247, 0.5421, 0.7229], ["Hf", 0.2203, 0.1391, 0.8138], ["Hf", 0.599, 0.5824, 0.5652], ["O", 0.1519, 0.194, 0.4983], ["Hf", 0.5107, 0.6509, 0.2993], ["O", 0.2745, 0.9094, 0.3028], ["Hf", 0.9359, 0.4207, 0.2999], ["O", 0.0595, 0.2982, 0.7054], ["O", 0.4497, 0.8398, 0.6298], ["O", 0.3851, 0.3045, 0.4284], ["O", 0.9298, 0.8161, 0.3643], ["O", 0.5176, 0.5859, 0.8208], ["O", 0.8858, 0.7028, 0.6331], ["Hf", 0.4319, 0.6437, 0.4602], ["O", 0.953, 0.2822, 0.2532], ["O", 0.2193, 0.8784, 0.6391], ["O", 0.63, 0.9872, 0.5649], ["O", 0.7917, 0.4476, 0.432], ["O", 0.0485, 0.5517, 0.4688], ["O", 0.9566, 0.4594, 0.6318], ["O", 0.1245, 0.5493, 0.3299], ["O", 0.6108, 0.8241, 0.4413], ["O", 0.8182, 0.1554, 0.6594], ["Hf", 0.2864, 0.755, 0.3373], ["Hf", 0.6599, 0.9579, 0.6649], ["O", 0.3433, 0.2834, 0.7598], ["O", 0.0379, 0.9691, 0.2756], ["O", 0.6663, 0.4634, 0.526], ["Hf", 0.5673, 0.6702, 0.7407], ["O", 0.0523, 0.9827, 0.6208], ["Si", 0.2814, 0.6863, 0.7528], ["Hf", 0.5076, 0.1526, 0.7305], ["Hf", 0.5129, 0.4159, 0.8203], ["O", 0.8776, 0.2267, 0.7786], ["Hf", 0.9072, 0.642, 0.4044], ["Hf", 0.8426, 0.8707, 0.3077], ["O", 0.0897, 0.2025, 0.817], ["O", 0.5086, 0.7106, 0.5437], ["O", 0.7384, 0.3634, 0.2625], ["O", 0.1134, 0.0533, 0.4133], ["Hf", 0.677, 0.4891, 0.3044], ["Hf", 0.7538, 0.528, 0.6925], ["O", 0.1804, 0.953, 0.527], ["O", 0.2981, 0.0363, 0.7559], ["O", 0.4261, 0.5677, 0.3744], ["O", 0.4232, 0.1931, 0.6624], ["Hf", 0.1474, 0.9486, 0.3516], ["O", 0.4023, 0.4683, 0.5956], ["Hf", 0.5949, 0.4202, 0.4419], ["O", 0.3749, 0.6963, 0.277], ["O", 0.0316, 0.2777, 0.5771], ["O", 0.7587, 0.752, 0.5374], ["Hf", 0.4043, 0.3653, 0.6734], ["O", 0.1211, 0.7668, 0.3925], ["O", 0.0478, 0.828, 0.7238], ["Hf", 0.9922, 0.1316, 0.4386], ["O", 0.543, 0.2332, 0.8124], ["Hf", 0.2784, 0.1249, 0.4718], ["O", 0.2195, 0.6456, 0.6856], ["O", 0.4737, 0.4551, 0.2849], ["O", 0.2122, 0.5215, 0.5794], ["O", 0.8703, 0.028, 0.363], ["O", 0.351, 0.2665, 0.8753], ["O", 0.3757, 0.5187, 0.7022], ["O", 0.2268, 0.783, 0.7794], ["O", 0.5549, 0.3203, 0.3538], ["Hf", 0.5953, 0.2778, 0.561], ["Hf", 0.0713, 0.6865, 0.6542], ["Hf", 0.8852, 0.3385, 0.7055], ["O", 0.9728, 0.7423, 0.4828], ["O", 0.4432, 0.7531, 0.7447], ["O", 0.9803, 0.0575, 0.727], ["Hf", 0.3748, 0.6329, 0.6312], ["O", 0.653, 0.8487, 0.3156], ["Hf", 0.7131, 0.9009, 0.517], ["O", 0.0846, 0.6669, 0.566], ["O", 0.1526, 0.3045, 0.3752], ["O", 0.3629, 0.8384, 0.5188], ["O", 0.4685, 0.9116, 0.3635], ["Hf", 0.8863, 0.8585, 0.6928], ["O", 0.2822, 0.6782, 0.4225], ["H", 0.4841, 0.0425, 0.2372], ["H", 0.67, 0.2672, 0.2558], ["H", 0.0953, 0.0314, 0.246], ["H", 0.993, 0.2362, 0.2728], ["H", 0.7556, 0.5621, 0.8673], ["H", 0.2433, 0.4915, 0.7863], ["H", 0.6255, 0.259, 0.8337], ["H", 0.3322, 0.2888, 0.9138]]}, "definitions": "The barrier for holes is the channel's valence edge less the insulator's, and that for electrons is the insulator's conduction edge less the channel's. By our own rule, the glass's valence edge passes over one filled level for every 20 anions, which in oxides usually puts it 0.2 to 0.7 eV under the highest, and with nitrogen can put it further. Its conduction edge passes over up to as many empty levels that are spread over fewer than ten atoms.", "run_times": ["r²SCAN and HSE06 on the channel in our DFT code, 2 runs (3 to 12 atoms): 24 to 45 s each on 16 vCPUs (AMD EPYC, Intel Xeon).", "melt, quench and vibrations of the glass with PET-MAD, 6 runs (99 atoms): 1,576 to 2,757 s each on 4 vCPUs (AMD EPYC).", "r²SCAN relaxation of the glass in our DFT code, 6 runs (99 atoms): 158 to 299 s each on 16 vCPUs (AMD EPYC, Intel Xeon).", "levels of the glass in our DFT code, once with HSE06 and twice with dielectric-dependent PBE0, 6 runs (99 atoms): 419 to 753 s each on 16 vCPUs (AMD EPYC, Intel Xeon).", "melt and quench of the film with PET-MAD, 16 runs (132 atoms): 830 to 1,833 s each on 4 vCPUs (AMD EPYC, Intel Xeon).", "relaxation of the sheet on the film with PET-MAD and D3, 16 runs (168 atoms): 453 to 750 s each on 4 vCPUs (AMD EPYC).", "r²SCAN+rVV10 relaxation of the stack in our DFT code, 16 runs (168 atoms): 106 to 596 s each on 16 vCPUs (AMD EPYC, Intel Xeon)."]}